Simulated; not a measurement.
{"series": "A molecule breaks one of a surface atom's bonds (the etchant: HF; the surface: Si(110), with one H on each top Si atom; the site: 1; the bond: to *Si (a back bond); the atom's end groups: F; the atom's bonds to the solid: 3)", "what_changes": "the proton's relay", "about": "These values are gathered from the members' own records, and the series may have further members that aren't given here. A pair of members is compared in the methods that have both. The methods disagree on it if two put it in opposite orders, each by more than any stated margin, and it's otherwise too close to tell if one is within that margin. Signs are counted likewise. A percentage is null where the mean size is within the margin. Agreement between methods doesn't show that they're right.", "quantities": [{"quantity": "the barrier from the lowest earlier minimum on the surface to the saddle, in eV", "methods_and_checks": ["Plane-wave PAW DFT on slabs in VASP 6.6.1, with no zero-point terms. A learned potential proposed the structures, r²SCAN+rVV10 converged them, and any other method is a single point on those. Where 17 saddles from the same search were set against experiments, mostly for small molecules on silicon and metals, r²SCAN+rVV10's energy from the gas was off by 0.38 eV on average (70% of their mean size), and too low in 16. Against seven measured activation energies of eliminations from silanes, halodisilanes and germanes in the gas, r²SCAN+rVV10 with zero-point terms was off by 0.18 eV on average (8%), and missed our mark on the changes between like reactions (0.28 eV off, or about 100% of their mean size). On those molecules ωB97M-V (7%) and CCSD(T) (5%) met our marks. The highest step of one atom's removal didn't predict the measured activation energies of eight whole etches of Si and SiO₂, and missed our mark. Three of those, all by halogens or their atoms, had a stage for which no path to a stable product was found, and the other five were off by 0.8 eV on average (about 80%). These checks, and any counts of repeated searches, are from calculations in our DFT code, another code. The quickest 26 of 28 steps that were searched afresh in both codes had the same sort of outcome, though in one a search found only a part of the path. Their r²SCAN+rVV10 barriers and other energies differed by a mean 0.018 eV (under 2%), and by at most 0.05 eV but for two reaction energies (0.13 and 0.28 eV), whose searches probably found different products. The other 2 weren't compared. RPBE has no dispersion term, so can put a state that dispersion binds, as it does a large adsorbed molecule, far too high. The methods' agreement is therefore also counted without it. A value “on a cluster” is a hybrid's on the slab, corrected to the named method on a cluster that is cut from it, and so isn't independent of that hybrid's."], "members": [{"member": "HF", "note": "On its path the second molecule reacts by itself, and relays no proton, and the first only takes its place afterwards.", "r²SCAN+rVV10": 1.85, "CCSD(T) on a cluster": 2.12, "HSE06-D3(BJ)": 1.98, "rev-vdW-DF2": 1.8, "RPBE": 1.99, "ωB97M-V on a cluster": 1.98}, {"member": "H₂O", "note": "Only a part of the step has a saddle."}, {"member": "NH₃", "note": "Its own record lists a doubt. Its saddle is very loose, or another motion's.", "r²SCAN+rVV10": 1.13, "CCSD(T) on a cluster": 1.26, "HSE06-D3(BJ)": 1.25, "rev-vdW-DF2": 1.16, "RPBE": 1.6, "ωB97M-V on a cluster": 1.19}, {"member": "none", "r²SCAN+rVV10": 1.75, "CCSD(T) on a cluster": 2.05, "HSE06-D3(BJ)": 1.87, "rev-vdW-DF2": 1.69, "RPBE": 1.87, "ωB97M-V on a cluster": 1.89}], "agreement": {"margin": 0.03, "all methods but CCSD(T) on a cluster and RPBE and ωB97M-V on a cluster": {"on_each_member's_sign": {"agree": 3, "disagree": 0}, "on_each_pair's_order": {"agree": 3, "disagree": 0}}, "all methods": {"on_each_member's_sign": {"agree": 3, "disagree": 0}, "on_each_pair's_order": {"agree": 3, "disagree": 0}}, "HSE06-D3(BJ) against r²SCAN+rVV10": {"on_each_member's_sign": {"agree": 3, "disagree": 0}, "on_each_pair's_order": {"agree": 3, "disagree": 0}, "mean_difference": 0.123, "mean_absolute_difference_as_percent_of_the_mean_size": 7.8, "mean_absolute_difference_in_changes_between_members_as_percent_of_their_mean_size": 1.4}, "rev-vdW-DF2 against r²SCAN+rVV10": {"on_each_member's_sign": {"agree": 3, "disagree": 0}, "on_each_pair's_order": {"agree": 3, "disagree": 0}, "mean_difference": -0.0267, "mean_absolute_difference_as_percent_of_the_mean_size": 3.0, "mean_absolute_difference_in_changes_between_members_as_percent_of_their_mean_size": 12.5}, "CCSD(T) on a cluster against r²SCAN+rVV10": {"on_each_member's_sign": {"agree": 3, "disagree": 0}, "on_each_pair's_order": {"agree": 3, "disagree": 0}, "mean_difference": 0.233, "mean_absolute_difference_as_percent_of_the_mean_size": 14.8, "mean_absolute_difference_in_changes_between_members_as_percent_of_their_mean_size": 23.6}, "RPBE against r²SCAN+rVV10": {"on_each_member's_sign": {"agree": 3, "disagree": 0}, "on_each_pair's_order": {"agree": 3, "disagree": 0}, "mean_difference": 0.243, "mean_absolute_difference_as_percent_of_the_mean_size": 15.4, "mean_absolute_difference_in_changes_between_members_as_percent_of_their_mean_size": 48.6}, "ωB97M-V on a cluster against r²SCAN+rVV10": {"on_each_member's_sign": {"agree": 3, "disagree": 0}, "on_each_pair's_order": {"agree": 3, "disagree": 0}, "mean_difference": 0.11, "mean_absolute_difference_as_percent_of_the_mean_size": 7.0, "mean_absolute_difference_in_changes_between_members_as_percent_of_their_mean_size": 11.1}}}, {"quantity": "the largest rise on the whole way from the reactants to the products, any desorption included, in eV", "methods_and_checks": ["Plane-wave PAW DFT on slabs in VASP 6.6.1, with no zero-point terms. A learned potential proposed the structures, r²SCAN+rVV10 converged them, and any other method is a single point on those. Where 17 saddles from the same search were set against experiments, mostly for small molecules on silicon and metals, r²SCAN+rVV10's energy from the gas was off by 0.38 eV on average (70% of their mean size), and too low in 16. Against seven measured activation energies of eliminations from silanes, halodisilanes and germanes in the gas, r²SCAN+rVV10 with zero-point terms was off by 0.18 eV on average (8%), and missed our mark on the changes between like reactions (0.28 eV off, or about 100% of their mean size). On those molecules ωB97M-V (7%) and CCSD(T) (5%) met our marks. The highest step of one atom's removal didn't predict the measured activation energies of eight whole etches of Si and SiO₂, and missed our mark. Three of those, all by halogens or their atoms, had a stage for which no path to a stable product was found, and the other five were off by 0.8 eV on average (about 80%). These checks, and any counts of repeated searches, are from calculations in our DFT code, another code. The quickest 26 of 28 steps that were searched afresh in both codes had the same sort of outcome, though in one a search found only a part of the path. Their r²SCAN+rVV10 barriers and other energies differed by a mean 0.018 eV (under 2%), and by at most 0.05 eV but for two reaction energies (0.13 and 0.28 eV), whose searches probably found different products. The other 2 weren't compared. RPBE has no dispersion term, so can put a state that dispersion binds, as it does a large adsorbed molecule, far too high. The methods' agreement is therefore also counted without it. A value “on a cluster” is a hybrid's on the slab, corrected to the named method on a cluster that is cut from it, and so isn't independent of that hybrid's."], "members": [{"member": "HF", "note": "On its path the second molecule reacts by itself, and relays no proton, and the first only takes its place afterwards.", "r²SCAN+rVV10": 1.85, "CCSD(T) on a cluster": 2.12, "HSE06-D3(BJ)": 1.98, "rev-vdW-DF2": 1.8, "RPBE": 1.99, "ωB97M-V on a cluster": 1.98}, {"member": "H₂O", "note": "Only a part of the step has a saddle."}, {"member": "NH₃", "note": "Its own record lists a doubt. Its saddle is very loose, or another motion's.", "r²SCAN+rVV10": 1.13, "CCSD(T) on a cluster": 1.26, "HSE06-D3(BJ)": 1.25, "rev-vdW-DF2": 1.16, "RPBE": 1.6, "ωB97M-V on a cluster": 1.19}, {"member": "none", "r²SCAN+rVV10": 1.75, "CCSD(T) on a cluster": 2.05, "HSE06-D3(BJ)": 1.87, "rev-vdW-DF2": 1.69, "RPBE": 1.87, "ωB97M-V on a cluster": 1.89}], "agreement": {"margin": 0.03, "all methods but CCSD(T) on a cluster and RPBE and ωB97M-V on a cluster": {"on_each_member's_sign": {"agree": 3, "disagree": 0}, "on_each_pair's_order": {"agree": 3, "disagree": 0}}, "all methods": {"on_each_member's_sign": {"agree": 3, "disagree": 0}, "on_each_pair's_order": {"agree": 3, "disagree": 0}}, "HSE06-D3(BJ) against r²SCAN+rVV10": {"on_each_member's_sign": {"agree": 3, "disagree": 0}, "on_each_pair's_order": {"agree": 3, "disagree": 0}, "mean_difference": 0.123, "mean_absolute_difference_as_percent_of_the_mean_size": 7.8, "mean_absolute_difference_in_changes_between_members_as_percent_of_their_mean_size": 1.4}, "rev-vdW-DF2 against r²SCAN+rVV10": {"on_each_member's_sign": {"agree": 3, "disagree": 0}, "on_each_pair's_order": {"agree": 3, "disagree": 0}, "mean_difference": -0.0267, "mean_absolute_difference_as_percent_of_the_mean_size": 3.0, "mean_absolute_difference_in_changes_between_members_as_percent_of_their_mean_size": 12.5}, "CCSD(T) on a cluster against r²SCAN+rVV10": {"on_each_member's_sign": {"agree": 3, "disagree": 0}, "on_each_pair's_order": {"agree": 3, "disagree": 0}, "mean_difference": 0.233, "mean_absolute_difference_as_percent_of_the_mean_size": 14.8, "mean_absolute_difference_in_changes_between_members_as_percent_of_their_mean_size": 23.6}, "RPBE against r²SCAN+rVV10": {"on_each_member's_sign": {"agree": 3, "disagree": 0}, "on_each_pair's_order": {"agree": 3, "disagree": 0}, "mean_difference": 0.243, "mean_absolute_difference_as_percent_of_the_mean_size": 15.4, "mean_absolute_difference_in_changes_between_members_as_percent_of_their_mean_size": 48.6}, "ωB97M-V on a cluster against r²SCAN+rVV10": {"on_each_member's_sign": {"agree": 3, "disagree": 0}, "on_each_pair's_order": {"agree": 3, "disagree": 0}, "mean_difference": 0.11, "mean_absolute_difference_as_percent_of_the_mean_size": 7.0, "mean_absolute_difference_in_changes_between_members_as_percent_of_their_mean_size": 11.1}}}, {"quantity": "the saddle's energy from the gas, in eV", "methods_and_checks": ["Plane-wave PAW DFT on slabs in VASP 6.6.1, with no zero-point terms. A learned potential proposed the structures, r²SCAN+rVV10 converged them, and any other method is a single point on those. Where 17 saddles from the same search were set against experiments, mostly for small molecules on silicon and metals, r²SCAN+rVV10's energy from the gas was off by 0.38 eV on average (70% of their mean size), and too low in 16. Against seven measured activation energies of eliminations from silanes, halodisilanes and germanes in the gas, r²SCAN+rVV10 with zero-point terms was off by 0.18 eV on average (8%), and missed our mark on the changes between like reactions (0.28 eV off, or about 100% of their mean size). On those molecules ωB97M-V (7%) and CCSD(T) (5%) met our marks. The highest step of one atom's removal didn't predict the measured activation energies of eight whole etches of Si and SiO₂, and missed our mark. Three of those, all by halogens or their atoms, had a stage for which no path to a stable product was found, and the other five were off by 0.8 eV on average (about 80%). These checks, and any counts of repeated searches, are from calculations in our DFT code, another code. The quickest 26 of 28 steps that were searched afresh in both codes had the same sort of outcome, though in one a search found only a part of the path. Their r²SCAN+rVV10 barriers and other energies differed by a mean 0.018 eV (under 2%), and by at most 0.05 eV but for two reaction energies (0.13 and 0.28 eV), whose searches probably found different products. The other 2 weren't compared. RPBE has no dispersion term, so can put a state that dispersion binds, as it does a large adsorbed molecule, far too high. The methods' agreement is therefore also counted without it. A value “on a cluster” is a hybrid's on the slab, corrected to the named method on a cluster that is cut from it, and so isn't independent of that hybrid's."], "members": [{"member": "HF", "note": "On its path the second molecule reacts by itself, and relays no proton, and the first only takes its place afterwards.", "r²SCAN+rVV10": 1.12, "CCSD(T) on a cluster": 1.52, "HSE06-D3(BJ)": 1.32, "rev-vdW-DF2": 1.12, "RPBE": 1.68, "ωB97M-V on a cluster": 1.34}, {"member": "H₂O", "note": "Only a part of the step has a saddle."}, {"member": "NH₃", "note": "Its own record lists a doubt. Its saddle is very loose, or another motion's.", "r²SCAN+rVV10": 0.14, "CCSD(T) on a cluster": 0.44, "HSE06-D3(BJ)": 0.32, "rev-vdW-DF2": 0.21, "RPBE": 1.07, "ωB97M-V on a cluster": 0.33}, {"member": "none", "r²SCAN+rVV10": 1.45, "CCSD(T) on a cluster": 1.79, "HSE06-D3(BJ)": 1.6, "rev-vdW-DF2": 1.42, "RPBE": 1.79, "ωB97M-V on a cluster": 1.63}], "agreement": {"margin": 0.03, "all methods but CCSD(T) on a cluster and RPBE and ωB97M-V on a cluster": {"on_each_member's_sign": {"agree": 3, "disagree": 0}, "on_each_pair's_order": {"agree": 3, "disagree": 0}}, "all methods": {"on_each_member's_sign": {"agree": 3, "disagree": 0}, "on_each_pair's_order": {"agree": 3, "disagree": 0}}, "HSE06-D3(BJ) against r²SCAN+rVV10": {"on_each_member's_sign": {"agree": 3, "disagree": 0}, "on_each_pair's_order": {"agree": 3, "disagree": 0}, "mean_difference": 0.177, "mean_absolute_difference_as_percent_of_the_mean_size": 19.6, "mean_absolute_difference_in_changes_between_members_as_percent_of_their_mean_size": 3.8}, "rev-vdW-DF2 against r²SCAN+rVV10": {"on_each_member's_sign": {"agree": 3, "disagree": 0}, "on_each_pair's_order": {"agree": 3, "disagree": 0}, "mean_difference": 0.0133, "mean_absolute_difference_as_percent_of_the_mean_size": 3.7, "mean_absolute_difference_in_changes_between_members_as_percent_of_their_mean_size": 7.6}, "CCSD(T) on a cluster against r²SCAN+rVV10": {"on_each_member's_sign": {"agree": 3, "disagree": 0}, "on_each_pair's_order": {"agree": 3, "disagree": 0}, "mean_difference": 0.347, "mean_absolute_difference_as_percent_of_the_mean_size": 38.4, "mean_absolute_difference_in_changes_between_members_as_percent_of_their_mean_size": 7.6}, "RPBE against r²SCAN+rVV10": {"on_each_member's_sign": {"agree": 3, "disagree": 0}, "on_each_pair's_order": {"agree": 3, "disagree": 0}, "mean_difference": 0.61, "mean_absolute_difference_as_percent_of_the_mean_size": 67.5, "mean_absolute_difference_in_changes_between_members_as_percent_of_their_mean_size": 45.0}, "ωB97M-V on a cluster against r²SCAN+rVV10": {"on_each_member's_sign": {"agree": 3, "disagree": 0}, "on_each_pair's_order": {"agree": 3, "disagree": 0}, "mean_difference": 0.197, "mean_absolute_difference_as_percent_of_the_mean_size": 21.8, "mean_absolute_difference_in_changes_between_members_as_percent_of_their_mean_size": 3.1}}}, {"quantity": "the adsorption energy, in eV", "methods_and_checks": ["Plane-wave PAW DFT on slabs in VASP 6.6.1, with no zero-point terms. A learned potential proposed the structures, r²SCAN+rVV10 converged them, and any other method is a single point on those. Where 17 saddles from the same search were set against experiments, mostly for small molecules on silicon and metals, r²SCAN+rVV10's energy from the gas was off by 0.38 eV on average (70% of their mean size), and too low in 16. Against seven measured activation energies of eliminations from silanes, halodisilanes and germanes in the gas, r²SCAN+rVV10 with zero-point terms was off by 0.18 eV on average (8%), and missed our mark on the changes between like reactions (0.28 eV off, or about 100% of their mean size). On those molecules ωB97M-V (7%) and CCSD(T) (5%) met our marks. The highest step of one atom's removal didn't predict the measured activation energies of eight whole etches of Si and SiO₂, and missed our mark. Three of those, all by halogens or their atoms, had a stage for which no path to a stable product was found, and the other five were off by 0.8 eV on average (about 80%). These checks, and any counts of repeated searches, are from calculations in our DFT code, another code. The quickest 26 of 28 steps that were searched afresh in both codes had the same sort of outcome, though in one a search found only a part of the path. Their r²SCAN+rVV10 barriers and other energies differed by a mean 0.018 eV (under 2%), and by at most 0.05 eV but for two reaction energies (0.13 and 0.28 eV), whose searches probably found different products. The other 2 weren't compared. RPBE has no dispersion term, so can put a state that dispersion binds, as it does a large adsorbed molecule, far too high. The methods' agreement is therefore also counted without it. A value “on a cluster” is a hybrid's on the slab, corrected to the named method on a cluster that is cut from it, and so isn't independent of that hybrid's."], "members": [{"member": "HF", "note": "On its path the second molecule reacts by itself, and relays no proton, and the first only takes its place afterwards.", "r²SCAN+rVV10": -0.74, "CCSD(T) on a cluster": -0.6, "HSE06-D3(BJ)": -0.66, "rev-vdW-DF2": -0.68, "RPBE": -0.31, "ωB97M-V on a cluster": -0.64}, {"member": "H₂O", "note": "Its own record lists a doubt.", "r²SCAN+rVV10": -0.84, "CCSD(T) on a cluster": -0.69, "HSE06-D3(BJ)": -0.77, "rev-vdW-DF2": -0.79, "RPBE": -0.38, "ωB97M-V on a cluster": -0.74}, {"member": "NH₃", "note": "Its own record lists a doubt.", "r²SCAN+rVV10": -0.99, "CCSD(T) on a cluster": -0.81, "HSE06-D3(BJ)": -0.94, "rev-vdW-DF2": -0.96, "RPBE": -0.52, "ωB97M-V on a cluster": -0.86}, {"member": "none", "r²SCAN+rVV10": -0.3, "CCSD(T) on a cluster": -0.25, "HSE06-D3(BJ)": -0.27, "rev-vdW-DF2": -0.27, "RPBE": -0.09, "ωB97M-V on a cluster": -0.26}], "agreement": {"margin": 0.03, "all methods but CCSD(T) on a cluster and RPBE and ωB97M-V on a cluster": {"on_each_member's_sign": {"agree": 4, "disagree": 0}, "on_each_pair's_order": {"agree": 6, "disagree": 0}}, "all methods": {"on_each_member's_sign": {"agree": 4, "disagree": 0}, "on_each_pair's_order": {"agree": 6, "disagree": 0}}, "HSE06-D3(BJ) against r²SCAN+rVV10": {"on_each_member's_sign": {"agree": 4, "disagree": 0}, "on_each_pair's_order": {"agree": 6, "disagree": 0}, "mean_difference": 0.0575, "mean_absolute_difference_as_percent_of_the_mean_size": 8.0, "mean_absolute_difference_in_changes_between_members_as_percent_of_their_mean_size": 7.8}, "rev-vdW-DF2 against r²SCAN+rVV10": {"on_each_member's_sign": {"agree": 4, "disagree": 0}, "on_each_pair's_order": {"agree": 6, "disagree": 0}, "mean_difference": 0.0425, "mean_absolute_difference_as_percent_of_the_mean_size": 5.9, "mean_absolute_difference_in_changes_between_members_as_percent_of_their_mean_size": 5.1}, "CCSD(T) on a cluster against r²SCAN+rVV10": {"on_each_member's_sign": {"agree": 4, "disagree": 0}, "on_each_pair's_order": {"agree": 6, "disagree": 0}, "mean_difference": 0.13, "mean_absolute_difference_as_percent_of_the_mean_size": 18.1, "mean_absolute_difference_in_changes_between_members_as_percent_of_their_mean_size": 18.4}, "RPBE against r²SCAN+rVV10": {"on_each_member's_sign": {"agree": 4, "disagree": 0}, "on_each_pair's_order": {"agree": 6, "disagree": 0}, "mean_difference": 0.392, "mean_absolute_difference_as_percent_of_the_mean_size": 54.7, "mean_absolute_difference_in_changes_between_members_as_percent_of_their_mean_size": 37.3}, "ωB97M-V on a cluster against r²SCAN+rVV10": {"on_each_member's_sign": {"agree": 4, "disagree": 0}, "on_each_pair's_order": {"agree": 6, "disagree": 0}, "mean_difference": 0.0925, "mean_absolute_difference_as_percent_of_the_mean_size": 12.9, "mean_absolute_difference_in_changes_between_members_as_percent_of_their_mean_size": 12.4}}}, {"quantity": "the reaction energy, in eV", "methods_and_checks": ["Plane-wave PAW DFT on slabs in VASP 6.6.1, with no zero-point terms. A learned potential proposed the structures, r²SCAN+rVV10 converged them, and any other method is a single point on those. Where 17 saddles from the same search were set against experiments, mostly for small molecules on silicon and metals, r²SCAN+rVV10's energy from the gas was off by 0.38 eV on average (70% of their mean size), and too low in 16. Against seven measured activation energies of eliminations from silanes, halodisilanes and germanes in the gas, r²SCAN+rVV10 with zero-point terms was off by 0.18 eV on average (8%), and missed our mark on the changes between like reactions (0.28 eV off, or about 100% of their mean size). On those molecules ωB97M-V (7%) and CCSD(T) (5%) met our marks. The highest step of one atom's removal didn't predict the measured activation energies of eight whole etches of Si and SiO₂, and missed our mark. Three of those, all by halogens or their atoms, had a stage for which no path to a stable product was found, and the other five were off by 0.8 eV on average (about 80%). These checks, and any counts of repeated searches, are from calculations in our DFT code, another code. The quickest 26 of 28 steps that were searched afresh in both codes had the same sort of outcome, though in one a search found only a part of the path. Their r²SCAN+rVV10 barriers and other energies differed by a mean 0.018 eV (under 2%), and by at most 0.05 eV but for two reaction energies (0.13 and 0.28 eV), whose searches probably found different products. The other 2 weren't compared. RPBE has no dispersion term, so can put a state that dispersion binds, as it does a large adsorbed molecule, far too high. The methods' agreement is therefore also counted without it. A value “on a cluster” is a hybrid's on the slab, corrected to the named method on a cluster that is cut from it, and so isn't independent of that hybrid's. A relay comes back unchanged, so it can't change this energy. Any differences here only show which forms of the surface and the product each case's search found."], "members": [{"member": "HF", "note": "On its path the second molecule reacts by itself, and relays no proton, and the first only takes its place afterwards.", "r²SCAN+rVV10": -1.01, "CCSD(T) on a cluster": -0.95, "HSE06-D3(BJ)": -0.79, "rev-vdW-DF2": -0.89, "RPBE": -0.65, "ωB97M-V on a cluster": -1.02}, {"member": "H₂O", "note": "Its own record lists a doubt.", "r²SCAN+rVV10": -1.01, "CCSD(T) on a cluster": -0.94, "HSE06-D3(BJ)": -0.78, "rev-vdW-DF2": -0.89, "RPBE": -0.65, "ωB97M-V on a cluster": -1.02}, {"member": "NH₃", "note": "Its own record lists a doubt.", "r²SCAN+rVV10": -1.01, "CCSD(T) on a cluster": -0.94, "HSE06-D3(BJ)": -0.79, "rev-vdW-DF2": -0.89, "RPBE": -0.65, "ωB97M-V on a cluster": -1.02}, {"member": "none", "r²SCAN+rVV10": -1.01, "CCSD(T) on a cluster": -0.94, "HSE06-D3(BJ)": -0.78, "rev-vdW-DF2": -0.89, "RPBE": -0.66, "ωB97M-V on a cluster": -1.01}], "agreement": {"margin": 0.03, "all methods but CCSD(T) on a cluster and RPBE and ωB97M-V on a cluster": {"on_each_member's_sign": {"agree": 4, "disagree": 0}, "on_each_pair's_order": {"agree": 0, "disagree": 0, "too_close_to_tell": 6}}, "all methods": {"on_each_member's_sign": {"agree": 4, "disagree": 0}, "on_each_pair's_order": {"agree": 0, "disagree": 0, "too_close_to_tell": 6}}, "HSE06-D3(BJ) against r²SCAN+rVV10": {"on_each_member's_sign": {"agree": 4, "disagree": 0}, "on_each_pair's_order": {"agree": 0, "disagree": 0, "too_close_to_tell": 6}, "mean_difference": 0.225, "mean_absolute_difference_as_percent_of_the_mean_size": 22.3, "mean_absolute_difference_in_changes_between_members_as_percent_of_their_mean_size": null}, "rev-vdW-DF2 against r²SCAN+rVV10": {"on_each_member's_sign": {"agree": 4, "disagree": 0}, "on_each_pair's_order": {"agree": 0, "disagree": 0, "too_close_to_tell": 6}, "mean_difference": 0.12, "mean_absolute_difference_as_percent_of_the_mean_size": 11.9, "mean_absolute_difference_in_changes_between_members_as_percent_of_their_mean_size": null}, "CCSD(T) on a cluster against r²SCAN+rVV10": {"on_each_member's_sign": {"agree": 4, "disagree": 0}, "on_each_pair's_order": {"agree": 0, "disagree": 0, "too_close_to_tell": 6}, "mean_difference": 0.0675, "mean_absolute_difference_as_percent_of_the_mean_size": 6.7, "mean_absolute_difference_in_changes_between_members_as_percent_of_their_mean_size": null}, "RPBE against r²SCAN+rVV10": {"on_each_member's_sign": {"agree": 4, "disagree": 0}, "on_each_pair's_order": {"agree": 0, "disagree": 0, "too_close_to_tell": 6}, "mean_difference": 0.357, "mean_absolute_difference_as_percent_of_the_mean_size": 35.4, "mean_absolute_difference_in_changes_between_members_as_percent_of_their_mean_size": null}, "ωB97M-V on a cluster against r²SCAN+rVV10": {"on_each_member's_sign": {"agree": 4, "disagree": 0}, "on_each_pair's_order": {"agree": 0, "disagree": 0, "too_close_to_tell": 6}, "mean_difference": -0.0075, "mean_absolute_difference_as_percent_of_the_mean_size": 0.7, "mean_absolute_difference_in_changes_between_members_as_percent_of_their_mean_size": null}}}]}